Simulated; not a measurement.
{"formula": "TiGeO4", "space_group": "Cmmm", "property": "point defect", "of": {"defect": "Sb on Ge's site"}, "method": {"name": "r²SCAN supercell at one k-point, searched from several starting structures in PBEsol, relaxed in VASP, given its energies by single points in our DFT code, corrected for its size, and set against HSE06's band edges", "program": "VASP 6.6.1 for the supercells' structures, with our DFT code for their energies, our DFT code for the band edges and the permittivity, and pydefect 0.10.1 for the correction", "known_error": "Twenty donors' levels were 0.15 eV from measured ones on average, but the seven deeper than 0.1 eV were 0.4 off and the worst 1.4; formation energies were 0.5 eV off for Schottky and Frenkel pairs, nearly all in halides, and a like calculation of neutral oxygen vacancies was 0.8 eV off. All those tests but the oxygen vacancies' had VASP's energies for the supercells, and not our DFT code's. The cells weren't relaxed again in our DFT code, which would usually change the energies only slightly."}, "notes": ["Charges from +1 to −1 were calculated, in a supercell of 78 atoms whose images lie 9.5 Å apart. There, at one mean-value k-point, away from Γ, VASP relaxed ten defect structures with PBEsol, and then, with r²SCAN, the best at each charge that the defect held. A relaxation stops, often at its first step in the second functional, once it is predicted to gain under 4 meV more in the first or 8 meV in the second, and that gain is counted. One that runs out of steps may have up to 50 meV left. The size correction (after Kumagai and Oba) uses a static permittivity of 23 to 109 by axis.", "Only the nearest neighbours are listed, so longer bonds may be left out. In such a compound of Ti, HSE06's gap may be too wide as well as too narrow, and the levels' depths err with it. The edges' error also passes into the formation energies of charged states, and of those with a shallow or localised carrier.", "The remaining notes are on the crystal's structure and ground state.", "The gap in r²SCAN is typically 20 to 30% too narrow, by our tests."], "caution": "Some of these results are doubtful; see the notes after them.", "structure": {"cell": {"a": 6.384, "b": 6.42, "c": 2.894}, "sites": [["Ti", "2a", 0, 0, 0], ["Ge", "2c", 0.5, 0, 0.5], ["O", "4h", 0.2002, 0, 0.5], ["O", "4i", 0, 0.3098, 0]], "relaxed_in": "r²SCAN", "starting_structure": "a calculated one, made by putting other elements into a structure from the Materials Project or the Crystallography Open Database and relaxing it with the learned potential PET-OMat"}, "values": {"host_band_gap_eV": 2.9, "stable_charges": [1, 0], "further_charges_may_be_stable": true, "transition_levels": [{"charges": "+1/0", "above_valence_band_eV": 2.77, "below_conduction_band_eV": 0.13, "kind": "electron localised at the defect"}], "formation_energy_with_fermi_level_at_valence_band_top_eV": {"+1": -2.37, "0": 0.39}, "formation_energy_with_fermi_level_in_mid_gap_eV": -0.93, "growth_for_these_energies": {"favours_the_defect": "most", "chemical_potentials_from_elements_at_0_K_eV": {"Sb": -2.3, "Ge": -3.25}, "in_equilibrium_with": ["the phases into which the crystal would decompose, in its place", "solid GeO₂ from the Materials Project", "solid SbO₂ from the Materials Project"]}, "unpaired_electrons": {"+1": 0, "0": 1}}, "ground_state": {"method": "r²SCAN", "program": "our DFT code", "energy_above_hull_meV_per_atom": 15, "magnetic_order": "none"}, "notes_on_the_results": {"notes": ["Aligned by the mean electrostatic potential, HSE06's valence-band top lies 0.77 eV below r²SCAN's, and its conduction-band bottom 0.44 eV above r²SCAN's, whose gap is 1.68 eV with the supercell's settings. Unless it is said below, a deep level stays put while those edges move, so its depth changes by that edge's shift.", "The formation energies and levels are from single points in our DFT code with r²SCAN, at the same k-point, on the structures that VASP relaxed: the perfect cell's and the defect's at a charge of +1, and also as the trapped electron distorts it. The elements' energies are our DFT code's too, as the chemical potentials are. The structures, the spins and the orbitals that decide which states count are VASP's. So are r²SCAN's own gap and band edges above.", "At the level (+1/0) the electron is localised on and around one Ti (one with 6 O neighbours). Its energy is taken from the orbital that it fills, in the distorted cell with that orbital empty, since r²SCAN would spread it out, and moves with the conduction-band bottom from r²SCAN to HSE06. It isn't known whether the defect can turn negative, since no starting structure put a second electron into the first one's distortion.", "At a charge of +1, it has 6 O at 1.97 Å, where Ge had 6 O at 1.90 Å. At a charge of 0 the defect has the localised electron. 32% of its orbital is on one Ti, with 45% in all on three more Ti, up to 5.4 Å away. The first Ti's 6 bonds to O, of 1.92 to 1.98 Å, change by between −0.01 and +0.06 Å.", "These energies put the crystal 15 meV per atom above its competing phases of other formulas, which is within the functional's error, so it is taken as level with them, which narrows the chemical potentials' range or fixes them.", "At a charge of −1 the extra electrons spread widely from each of the search's usual starting structures that settled in PBEsol, whose conduction band lies too low. So four distorted starting structures were relaxed again at a k-point where that band lies 0.31 eV higher. None gave a settled structure with those electrons localised in the gap. A DX centre isn't ruled out.", "These further numbers aren't settled. The distortion that traps the electron costs 0.54 eV, so that its light would peak at 2.23 eV.", "O₂ is taken as no richer than at 1000 K and 1 bar, and all else is at 0 K. With the Fermi level less than 2.37 eV above the valence-band top its energy is below zero, so it would form until it had pushed the Fermi level back."]}, "run_times": {"this_property": ["Our DFT code, r²SCAN single point, 4 runs: from 5 s (6 atoms, 144 k-points) to 69 s (78 atoms, 1 k-point) on 4 vCPUs (Intel Xeon), summing to 2.0 min.", "Our DFT code, HSE06 single point with band energies (6 atoms, 200 k-points, bands at 1 k-point): 20 s on 16 vCPUs (Intel Xeon).", "Our DFT code, r²SCAN single point with band energies, 2 runs (6 atoms, 432 k-points): 5 s (bands at 4 k-points) and 16 s (bands at 23 k-points) on 4 vCPUs.", "Our DFT code, r²SCAN DFPT Γ-point phonons, permittivity and Born charges with their ground state (6 atoms, 252 k-points, further k-points of its own for the field's response): 43 s on 4 vCPUs (Intel Xeon 6975P-C).", "Our DFT code, r²SCAN DFPT Γ-point phonons with their ground state (6 atoms, 1,000 k-points): 91 s on 4 vCPUs (Intel Xeon Platinum 8488C).", "pydefect, finite-size charge corrections, 14 runs: 2 to 5 s each on 4 vCPUs, summing to 40 s.", "Its runs, timed or not, include those on the perfect crystal, and any on an element, but not those behind its hull of competing phases."]}}